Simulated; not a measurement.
{"material": "Pd(111) on Si₂N₂O(010) (sinoite structure)", "family": "metal films on covalent crystals", "design": {"metal": "Pd(111)", "substrate": "Si2N2O(010)"}, "interface": "Pd(111) on Si₂N₂O(010) (sinoite structure)", "metal_structure": "fcc", "model": "A clean film on a clean face, at 0 K. It is strained to a common cell with at least six of its atoms to a layer, and never to a smaller one or a multiple of that, even where the two lattices match, so it usually meets the face at many different sites. The work of adhesion is the work to part them, or twice the metal's surface energy if that is less. The contact angle follows from it by the Young–Dupré equation.", "method": "r²SCAN+rVV10 with PAW at 450 eV, in the DFT code. The learned potential PET-MAD searched for the face's reconstruction and the film's placing, and DFT relaxed the lowest that it found, with the ceramic's lower half held and the film's outer layers rigid. There is no dipole correction. Each material's crystal and surface energy, and an insulator's band edges, were calculated once beforehand, and aren't among this design's timed runs.", "check_against_measurements": {"summary": "This method failed its check. The work of adhesion was compared with published wetting, mostly read at second hand. Nearly all is of liquid drops, whose works were divided by 0.78, the median ratio of the liquids' measured tensions to the calculated surface energies. On 27 pairs, changes were 0.65 J/m² off, where 0.45 was allowed and predicting none gives 0.61, and the values were 0.7 J/m² too high on average, perhaps because the measured faces were oxidised. Changes of metal on one crystal were 0.44 off, against 0.70, and changes of crystal 0.92, against 0.36. The angle was not scored, and the height and the barrier are unchecked. Only six of the listed crystals were compared, and no film of Sb, Bi or a compound.", "properties": {}}, "work_of_adhesion_J_per_m2": 2.1, "work_to_part_J_per_m2": 2.1, "work_to_part_before_sides_relax_J_per_m2": 3.1, "work_to_part_by_PET_MAD_J_per_m2": 1.7, "given_back_as_sides_relax_J_per_m2": {"film": 0.04, "ceramic": 0.96}, "contact_angle_degrees": 84, "metal_surface_energy_J_per_m2": 1.89, "ceramic_surface_energy_mean_of_both_faces_J_per_m2": 2.42, "first_layer_above_highest_ceramic_atom_angstrom": 1.76, "first_layer_to_nearest_ceramic_atom": {"Pd–N": {"least_angstrom": 2.03, "mean_angstrom": 2.7, "film_atoms": 13, "film_atoms_near_the_least": 4, "near_means_within_angstrom": 0.35}, "Pd–Si": {"least_angstrom": 2.27, "mean_angstrom": 2.8, "film_atoms": 13, "film_atoms_near_the_least": 6, "near_means_within_angstrom": 0.35}, "Pd–O": {"least_angstrom": 2.7, "mean_angstrom": 3.26, "film_atoms": 13, "film_atoms_near_the_least": 3, "near_means_within_angstrom": 0.35}}, "in_the_top_angstrom_of_a_cell_of_the_bare_face": "2 N, 2 O and 2 Si", "area_angstrom2": 85.9, "film_principal_strains": [0.0319, -0.0234], "angle_as_laid_between_film_shortest_in_plane_bond_and_face_shortest_repeat_degrees": 14.7, "k_mesh": [3, 3, 1], "electron_barrier_with_HSE06_edges_eV": 4.57, "ceramic_HSE06_gap_on_its_mesh_eV": 6.68, "barrier_range_over_the_middle_atoms_eV": 0.34, "barrier_definition": "The bulk's HSE06 conduction edge, lined up on the electrostatic potential at the slab's middle atoms, less the slab's r²SCAN+rVV10 Fermi level. The range is the span of those atoms' line-ups. That span is between single sites of a thin, relaxed slab, and isn't the mean's error. In 173 test designs the innermost atoms alone moved the mean by at most about 0.25 eV.", "bulk_HSE06_and_r2SCAN_edges_seconds_on_16_CPUs": 11, "crystals": ["Si₂N₂O is indexed in Cmc21, with a = 8.867 Å, b = 5.481 Å, c = 4.845 Å, as DFT relaxed it. It started from the Crystallography Open Database's entry 2000185, which PET-MAD relaxed first."], "structure_relaxed_by_PET_MAD": {"cell_angstrom": [[0.0, -9.69, 0.0], [8.867, -4.845, 0.0], [0.0, 0.0, 26.521]], "elements": ["N", "N", "N", "N", "Si", "Si", "Si", "Si", "O", "O", "O", "O", "Si", "Si", "Si", "Si", "N", "N", "N", "N", "N", "N", "N", "N", "Si", "Si", "Si", "Si", "O", "O", "O", "O", "Si", "Si", "Si", "Si", "N", "N", "N", "N", "N", "N", "N", "N", "Si", "Si", "Si", "Si", "O", "O", "O", "O", "Si", "Si", "Si", "Si", "N", "N", "N", "N", "Pd", "Pd", "Pd", "Pd", "Pd", "Pd", "Pd", "Pd", "Pd", "Pd", "Pd", "Pd", "Pd", "Pd", "Pd", "Pd", "Pd", "Pd", "Pd", "Pd", "Pd", "Pd", "Pd", "Pd", "Pd", "Pd", "Pd", "Pd", "Pd", "Pd", "Pd", "Pd", "Pd", "Pd", "Pd", "Pd", "Pd", "Pd", "Pd", "Pd", "Pd", "Pd", "Pd", "Pd", "Pd", "Pd", "Pd", "Pd", "Pd", "Pd", "Pd", "Pd"], "positions_angstrom": [[2.544, -5.568, 5.5], [2.544, -10.413, 5.5], [6.322, -5.568, 5.5], [6.322, -10.413, 5.5], [2.965, -7.06, 5.893], [2.965, -2.215, 5.893], [5.901, -7.06, 5.892], [5.901, -11.905, 5.892], [4.433, -7.669, 5.568], [4.433, -2.824, 5.568], [8.867, -4.967, 6.425], [8.867, -9.812, 6.425], [1.602, -9.708, 6.689], [1.602, -4.863, 6.689], [7.265, -9.708, 6.689], [7.265, -4.863, 6.689], [2.018, -8.028, 6.904], [2.018, -3.183, 6.904], [6.849, -8.028, 6.904], [6.849, -12.873, 6.904], [6.95, -5.59, 8.267], [6.95, -10.435, 8.267], [1.917, -5.59, 8.267], [1.917, -10.435, 8.267], [7.304, -7.266, 8.415], [7.304, -12.11, 8.415], [1.562, -7.265, 8.415], [1.562, -2.42, 8.415], [0.0, -2.687, 8.77], [0.0, -7.532, 8.77], [4.438, -5.105, 9.104], [4.421, -9.948, 9.131], [5.989, -9.672, 9.487], [5.998, -4.839, 9.49], [2.852, -9.712, 9.514], [2.877, -4.859, 9.488], [6.352, -7.999, 9.627], [6.332, -12.844, 9.628], [2.503, -8.034, 9.66], [2.505, -3.187, 9.629], [2.576, -5.656, 11.0], [2.495, -10.47, 11.034], [6.339, -5.565, 11.025], [6.292, -10.399, 11.022], [2.939, -7.32, 11.185], [2.801, -2.463, 11.183], [6.086, -7.256, 11.18], [5.937, -12.071, 11.138], [4.516, -7.566, 11.507], [4.382, -2.702, 11.49], [8.856, -4.889, 11.543], [8.866, -10.179, 11.697], [1.484, -9.672, 12.195], [1.527, -4.935, 12.154], [7.365, -9.686, 12.181], [7.348, -4.697, 12.132], [2.072, -8.075, 12.473], [1.779, -3.269, 12.254], [7.176, -7.998, 12.251], [6.932, -12.752, 12.309], [11.944, -23.299, 14.235], [12.652, -25.919, 14.274], [13.276, -18.859, 14.309], [15.349, -26.76, 14.219], [13.925, -21.462, 14.309], [15.996, -19.661, 14.338], [9.178, -22.572, 14.302], [14.662, -24.103, 14.169], [16.648, -22.168, 14.187], [9.923, -15.475, 14.25], [17.304, -24.812, 14.308], [10.58, -18.012, 14.278], [11.156, -20.635, 14.089], [10.366, -23.652, 16.552], [11.067, -16.565, 16.558], [11.704, -19.182, 16.508], [13.79, -17.306, 16.531], [12.384, -21.764, 16.529], [14.442, -19.935, 16.566], [16.525, -27.764, 16.548], [13.079, -24.358, 16.472], [15.142, -22.547, 16.53], [17.202, -20.707, 16.53], [15.795, -25.158, 16.52], [9.0, -18.429, 16.508], [9.683, -21.031, 16.546], [8.813, -14.298, 18.774], [9.495, -16.906, 18.774], [10.177, -19.515, 18.774], [12.223, -17.652, 18.774], [10.859, -22.124, 18.774], [12.905, -20.26, 18.774], [14.952, -18.397, 18.774], [11.541, -24.733, 18.774], [13.588, -22.869, 18.774], [15.634, -21.006, 18.774], [14.27, -25.478, 18.774], [16.316, -23.615, 18.774], [16.998, -26.224, 18.774], [11.996, -23.242, 21.021], [12.678, -25.851, 21.021], [13.36, -18.77, 21.021], [15.406, -26.596, 21.021], [14.042, -21.378, 21.021], [16.088, -19.515, 21.021], [9.268, -22.497, 21.021], [14.724, -23.987, 21.021], [16.77, -22.124, 21.021], [9.95, -15.416, 21.021], [17.452, -24.733, 21.021], [10.632, -18.024, 21.021], [11.314, -20.633, 21.021]]}, "structure_relaxed_by_DFT": {"cell_angstrom": [[0.0, -9.69, 0.0], [8.867, -4.845, 0.0], [0.0, 0.0, 26.521]], "elements": ["N", "N", "N", "N", "Si", "Si", "Si", "Si", "O", "O", "O", "O", "Si", "Si", "Si", "Si", "N", "N", "N", "N", "N", "N", "N", "N", "Si", "Si", "Si", "Si", "O", "O", "O", "O", "Si", "Si", "Si", "Si", "N", "N", "N", "N", "N", "N", "N", "N", "Si", "Si", "Si", "Si", "O", "O", "O", "O", "Si", "Si", "Si", "Si", "N", "N", "N", "N", "Pd", "Pd", "Pd", "Pd", "Pd", "Pd", "Pd", "Pd", "Pd", "Pd", "Pd", "Pd", "Pd", "Pd", "Pd", "Pd", "Pd", "Pd", "Pd", "Pd", "Pd", "Pd", "Pd", "Pd", "Pd", "Pd", "Pd", "Pd", "Pd", "Pd", "Pd", "Pd", "Pd", "Pd", "Pd", "Pd", "Pd", "Pd", "Pd", "Pd", "Pd", "Pd", "Pd", "Pd", "Pd", "Pd", "Pd", "Pd", "Pd", "Pd", "Pd", "Pd"], "positions_angstrom": [[2.544, -5.568, 5.5], [2.544, -10.413, 5.5], [6.322, -5.568, 5.5], [6.322, -10.413, 5.5], [2.965, -7.06, 5.893], [2.965, -2.215, 5.893], [5.901, -7.06, 5.892], [5.901, -11.905, 5.892], [4.433, -7.669, 5.568], [4.433, -2.824, 5.568], [8.867, -4.967, 6.425], [8.867, -9.812, 6.425], [1.602, -9.708, 6.689], [1.602, -4.863, 6.689], [7.265, -9.708, 6.689], [7.265, -4.863, 6.689], [2.018, -8.028, 6.904], [2.018, -3.183, 6.904], [6.849, -8.028, 6.904], [6.849, -12.873, 6.904], [6.95, -5.59, 8.267], [6.95, -10.435, 8.267], [1.917, -5.59, 8.267], [1.917, -10.435, 8.267], [7.304, -7.266, 8.415], [7.304, -12.11, 8.415], [1.562, -7.265, 8.415], [1.562, -2.42, 8.415], [0.0, -2.687, 8.77], [0.0, -7.532, 8.77], [4.438, -5.114, 9.094], [4.423, -9.954, 9.113], [5.986, -9.676, 9.479], [5.994, -4.843, 9.48], [2.859, -9.71, 9.5], [2.879, -4.859, 9.479], [6.346, -8.002, 9.627], [6.324, -12.846, 9.624], [2.509, -8.032, 9.659], [2.514, -3.184, 9.626], [2.576, -5.645, 10.993], [2.518, -10.463, 11.03], [6.335, -5.571, 11.017], [6.28, -10.407, 11.018], [2.931, -7.306, 11.178], [2.814, -2.457, 11.17], [6.067, -7.256, 11.169], [5.939, -12.079, 11.132], [4.502, -7.557, 11.526], [4.389, -2.712, 11.512], [8.866, -4.887, 11.485], [8.867, -10.126, 11.614], [1.486, -9.668, 12.17], [1.517, -4.925, 12.142], [7.367, -9.697, 12.166], [7.365, -4.711, 12.111], [2.052, -8.061, 12.467], [1.794, -3.258, 12.254], [7.117, -8.015, 12.272], [6.946, -12.765, 12.299], [11.937, -23.33, 14.205], [12.633, -25.953, 14.258], [13.258, -18.885, 14.267], [15.322, -26.771, 14.192], [13.902, -21.474, 14.26], [15.988, -19.68, 14.322], [9.147, -22.584, 14.241], [14.631, -24.11, 14.148], [16.648, -22.189, 14.179], [9.902, -15.479, 14.222], [17.279, -24.831, 14.27], [10.559, -18.025, 14.266], [11.135, -20.657, 14.068], [10.368, -23.64, 16.496], [11.069, -16.562, 16.514], [11.708, -19.187, 16.468], [13.79, -17.314, 16.485], [12.383, -21.758, 16.474], [14.44, -19.929, 16.52], [16.528, -27.754, 16.5], [13.076, -24.359, 16.44], [15.133, -22.533, 16.483], [17.207, -20.698, 16.496], [15.783, -25.147, 16.475], [9.0, -18.428, 16.472], [9.68, -21.031, 16.492], [8.828, -14.283, 18.719], [9.51, -16.892, 18.719], [10.192, -19.501, 18.719], [12.239, -17.637, 18.719], [10.874, -22.11, 18.719], [12.921, -20.246, 18.719], [14.967, -18.383, 18.719], [11.556, -24.718, 18.719], [13.603, -22.855, 18.719], [15.649, -20.992, 18.719], [14.285, -25.464, 18.719], [16.331, -23.6, 18.719], [17.013, -26.209, 18.719], [12.011, -23.228, 20.966], [12.693, -25.836, 20.966], [13.375, -18.755, 20.966], [15.422, -26.582, 20.966], [14.057, -21.364, 20.966], [16.104, -19.501, 20.966], [9.283, -22.482, 20.966], [14.74, -23.973, 20.966], [16.786, -22.11, 20.966], [9.965, -15.401, 20.966], [17.468, -24.718, 20.966], [10.647, -18.01, 20.966], [11.329, -20.619, 20.966]]}, "run_times": ["search of a film's placings with PET-MAD (112 atoms): 78 s on 16 vCPUs (AMD EPYC).", "r²SCAN+rVV10 relaxation of a slab, 5 runs (52 to 112 atoms): 51 to 457 s each on 16 vCPUs (Intel Xeon).", "r²SCAN+rVV10 levels of a slab (112 atoms): 75 s on 16 vCPUs (Intel Xeon)."]}